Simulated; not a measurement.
{"formula": "NbRhCuGa", "space_group": "F-43m", "property": "band gap", "method": {"name": "HSE06, without phonons or spin–orbit coupling, but for the values that name the coupling", "program": "dft", "known_error": "In our tests on 13 compounds of Ru, Rh or Os without moments, to which it gave under 2.3 eV, HSE06's gap was always wider than the measured one, by 0.35 eV on average."}, "notes": ["HSE06's band edges were sought on its k-mesh, at points where the ground state's bands lie at or near their edges, and where its own levels pointed to a narrower gap. So a place that symmetry doesn't fix is usually taken from those bands, and is only rough.", "Coordinates of k are in the reciprocal axes of the conventional cell."], "structure": {"cell": {"a": 6.133}, "sites": [["Nb", "4a", 0, 0, 0], ["Rh", "4c", 0.25, 0.25, 0.25], ["Cu", "4d", 0.75, 0.75, 0.75], ["Ga", "4b", 0.5, 0.5, 0.5]], "relaxed_in": "r²SCAN", "starting_structure": "a calculated one from the Open Quantum Materials Database"}, "values": {"band_gap_eV": 0.51, "gap_type": "indirect", "valence_top_at": "near k = (0.43, 0.43, 0)", "conduction_bottom_at": "X", "least_direct_gap_eV": 1.31, "least_direct_gap_at": "near k = (0.97, 0.23, 0.23)", "band_gap_with_spin_orbit_eV": 0.51}, "ground_state": {"method": "r²SCAN", "program": "dft", "energy_above_hull_meV_per_atom": 96, "band_gap_eV": 0.18, "magnetic_order": "none"}, "notes_on_the_results": {"notes": ["Spin–orbit coupling doesn't change the gap in r²SCAN on this structure, and so is taken not to change HSE06's."]}, "run_times": {"this_property": ["HSE06 single point with band energies (4 atoms, 6×6×6 k-mesh, bands at 3 k-points): 11 s on 16 vCPUs (AMD EPYC).", "r²SCAN+SOC single point with band energies (4 atoms, 6×6×6 k-mesh, with a search for the band edges over many further k-points): 11 s on 4 vCPUs (Intel Xeon).", "Together these used 3.7 vCPU-minutes.", "Of these, the runs added for a study of the band edges with spin–orbit coupling (methods run: r²SCAN+SOC) used 44 vCPU-seconds.", "A calculation may also rest on runs that weren't added for it."]}}